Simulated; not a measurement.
{"formula": "La2GaGe3", "space_group": "Pmm2", "property": "relaxed structure and formation energy", "method": {"name": "r²SCAN", "program": "dft", "known_error": "On alloys and other crystals with few anions or none in our tests, it missed measured formation enthalpies by 0.05 eV per atom and volumes by 1.5% on average. Its competing phases and elements may have used any of our builds. Put on one zero, their energies agreed within 0.13 meV per atom in nine of ten, but about one magnetic run in fifty ended in another state."}, "notes": ["A learned potential took the relaxation's first steps, and DFT finished it. No distortion of lower symmetry was looked for, except any that an order of spins or orbitals brings, so the crystal may be unstable against one.", "The hull is built from a list of measured and predicted phases of these elements, in the same method. Most of those were relaxed by a learned potential and then loosely by DFT, which in a few left the potential's cell as it was.", "The states at the Fermi level are averaged over about 0.1 eV.", "A label such as La1 counts that element's sites, in the structure's order.", "The formation energy is relative to double hcp La, α-Ga and diamond Ge.", "Our list of phases has no other structure of this formula, so none was compared."], "structure": {"cell": {"a": 4.344, "b": 4.279, "c": 7.69}, "sites": [["La", "1a", 0, 0, 0], ["La", "1b", 0, 0.5, 0.4912], ["Ga", "1c", 0.5, 0, 0.6623], ["Ge", "1c", 0.5, 0, 0.3381], ["Ge", "1d", 0.5, 0.5, 0.163], ["Ge", "1d", 0.5, 0.5, 0.8255]], "relaxed_in": "r²SCAN", "before_relaxation": {"source": "a calculated one from the Alexandria database", "space_group": "Pmm2", "cell": {"a": 4.287, "b": 4.316, "c": 7.772}, "sites": [["La", "1a", 0, 0, 0], ["La", "1b", 0, 0.5, 0.4912], ["Ga", "1c", 0.5, 0, 0.6623], ["Ge", "1c", 0.5, 0, 0.3375], ["Ge", "1d", 0.5, 0.5, 0.1621], ["Ge", "1d", 0.5, 0.5, 0.8254]]}}, "values": {"formation_energy_eV_per_atom": -0.755, "energy_above_hull_meV_per_atom": 56, "cohesive_energy_eV_per_atom": 4.48, "band_gap_eV": 0.0, "states_at_fermi_level_per_eV_per_atom": 0.51, "unenhanced_sommerfeld_coefficient_mJ_per_K2_per_mol_of_atoms": 1.19, "density_g_per_cm3": 6.57, "volume_Å3_per_atom": 23.82, "magnetic_order": "none", "dimensions_of_bonding": 3, "is_polar": true, "nearest_neighbours_Å": {"Ga–Ge": 2.48, "Ge–Ge": 2.53, "La–Ge": 3.27}, "neighbours": {"La1": "10 Ge (4 at 3.30, 4 at 3.33 and 2 at 3.39 Å) and 2 Ga at 3.39 Å", "La2": "8 Ge (4 at 3.27, 2 at 3.33 and 2 at 3.37 Å) and 4 Ga at 3.32 Å", "Ga": "3 Ge (2 at 2.48 and 1 at 2.49 Å) and 6 La (4 at 3.32 and 2 at 3.39 Å)", "Ge1": "1 Ga at 2.49 Å, 2 Ge at 2.53 Å and 6 La (4 at 3.27 and 2 at 3.39 Å)", "Ge2": "3 Ge (2 at 2.53 and 1 at 2.60 Å) and 6 La (4 at 3.30 and 2 at 3.33 Å)", "Ge3": "2 Ga at 2.48 Å, 1 Ge at 2.60 Å and 6 La (4 at 3.33 and 2 at 3.37 Å)"}, "lowest_mixture_of_other_formulas": [{"formula": "LaGaGe", "space_group": "P3m1", "share_of_atoms": 0.5, "formation_energy_eV_per_atom": -0.86, "structure_is_from": "Alexandria"}, {"formula": "La6Ge11", "space_group": "P2_1/c", "share_of_atoms": 0.472, "formation_energy_eV_per_atom": -0.808, "structure_is_from": "the Materials Project"}, {"formula": "Ge", "share_of_atoms": 0.028}], "energy_above_that_mixture_meV_per_atom": 56}, "notes_on_the_results": {"notes": ["The relaxed crystal is itself among the listed phases, one from Alexandria.", "No lower state came from starting with parallel or opposed spins."]}, "run_times": {"relaxation_and_ground_state": ["The learned potential PET-MAD, first guess at the structure, which DFT may not use (6 atoms): 12 s on 4 vCPUs (Intel Xeon).", "r²SCAN single point, 11 runs: from 10 s (6 atoms, 224 k-points, light settings) to 26 s (6 atoms, 630 k-points) on 4 vCPUs (AMD EPYC), summing to 3.5 min.", "r²SCAN single point (12 atoms, 108 k-points, spin-polarised, light settings): 9 s on 16 vCPUs (AMD EPYC).", "r²SCAN relaxation (6 atoms, 280 k-points, 12 steps): 49 s on 4 vCPUs (AMD EPYC).", "r²SCAN relaxation (6 atoms, 630 k-points, 6 steps): 16 s on 16 vCPUs (AMD EPYC).", "r²SCAN single point with band energies (6 atoms, 300 k-points, bands at 282 k-points): 13 s on 16 vCPUs (AMD EPYC).", "Together these used 28 vCPU-minutes."]}}